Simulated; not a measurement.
{"formula": "WB2", "space_group": "P6_3/mmc", "property": "relaxed structure and ground state", "method": {"name": "RPBE", "program": "dft", "in_general": "The crystal is relaxed with density functional theory in a plane-wave PAW code, using RPBE, a GGA functional, with spin. DFT starts from a learned potential's guess (PET-MAD or PET-OMat) where that lies near the starting structure, and from the starting structure too where the guess goes far. A few collinear magnetic orders are tried wherever a moment survives, and the relaxation keeps the starting symmetry unless such an order lowers it. All this is at 0 K, for perfectly ordered crystals, without zero-point energy, spin–orbit coupling, a Hubbard U or long-range dispersion forces.", "caveats": ["This compound was long called W₂B₅, but is now known to be W₂B₄."]}, "structure": {"cell": {"a": 3.032, "c": 14.111}, "sites": [["W", "4f", "1/3", "2/3", 0.6351], ["B", "2b", 0, 0, 0.25], ["B", "2c", "1/3", "2/3", 0.25], ["B", "4f", "1/3", "2/3", 0.023]], "relaxed_in": "RPBE", "starting_structure": "a calculated one from the Materials Project", "before_relaxation": {"space_group": "P6_3/mmc", "cell": {"a": 3.015, "c": 13.957}, "sites": [["W", "4f", "1/3", "2/3", 0.6356], ["B", "2b", 0, 0, 0.25], ["B", "2c", "1/3", "2/3", 0.25], ["B", "4f", "1/3", "2/3", 0.0233]]}}, "values": {"volume_Å3_per_atom": 9.36, "density_g_per_cm3": 12.15, "formation_energy_eV_per_atom": -0.325, "band_gap_eV": 0.0, "magnetic_order": "none"}, "measured": ["Measured at an unlisted temperature: a = 2.983 Å and c = 13.879 Å (Arkiv foer Kemi 30, 115, 1969; COD 1510852). The relaxed volume is 5.0% larger. In the measured cell, the relaxed fractional coordinates put every atom within 0.04 Å of its measured place."], "notes_on_the_results": {"notes": ["Relaxed WB₂: space group P6_3/mmc, 12 atoms in the primitive cell, 9.36 Å³ per atom, 12.15 g/cm³", "Neighbours: W has 10 B (1 at 2.23, 3 at 2.36 and 6 at 2.39 Å) and 7 W (6 at 3.03 and 1 at 3.24 Å). B1 has 3 B at 1.75 Å and 6 W at 2.39 Å. B2 has 3 B at 1.75 Å and 6 W at 2.39 Å. B3 has 3 B at 1.87 Å and 4 W (1 at 2.23 and 3 at 2.36 Å).", "Formation energy: −0.325 eV per atom, from bcc W (space group Im-3m) and α-rhombohedral B (space group R-3m).", "Magnetism: no moments. No lower state came from starting with parallel spins.", "Band gap (RPBE): none, so it is a metal. The density of states at the Fermi level, averaged over about 0.1 eV, is 0.27 per eV per atom."]}, "run_times": {"this_calculation": ["The learned potential PET-MAD, first guess at the structure, which DFT may not use (12 atoms): 14 s on 4 vCPUs (Intel Xeon).", "RPBE single point, 5 runs (12 atoms): from 3 s (432 k-points, light settings) to 5 s (1,024 k-points) on 4 vCPUs (AMD EPYC), summing to 20 s.", "RPBE relaxation (12 atoms, 432 k-points, 8 steps): 6 s on 4 vCPUs (AMD EPYC).", "RPBE relaxation (12 atoms, 1,024 k-points, 6 steps): 8 s on 16 vCPUs (AMD EPYC).", "RPBE single point with band energies (12 atoms, 507 k-points, bands at 174 k-points): 7 s on 4 vCPUs (AMD EPYC).", "Together these used 5.3 vCPU-minutes."]}}